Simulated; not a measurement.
{"formula": "Hf5Pd9P7", "space_group": "Amm2", "property": "Bader charges", "method": {"name": "r²SCAN, with Bader's analysis of the density", "program": "our DFT code", "known_error": "In our tests on over 100 crystals, our DFT code's and VASP's mean charges of an element differed by 0.01 e in the median, and by about 0.3 e at most, in perchlorates, where our DFT code's match a calculation with all the electrons."}, "notes": ["Sites are numbered by element in the order of the structure's list, and are given only where an element's atoms differ by 0.05 e or more.", "A Bader charge is not an oxidation state: in a salt it's usually smaller, and in an alloy it also counts how the atoms share the space.", "Our own script averages the atoms' charges, and gives any maximum of the density on a bond between two like atoms of a non-metal or metalloid to those atoms.", "Electrons between the atoms, as in an electride, count as an atom's unless the density has a maximum there.", "The values leave out spin–orbit coupling."], "values": {"mean_charges_e": {"Hf": 1.81, "Pd": -0.29, "P": -0.92}, "charges_of_unlike_sites_e": {"Pd1": -0.5, "Pd2": -0.13, "Pd3": -0.41, "Pd4": -0.28, "Pd5": -0.26, "P1": -0.81, "P2": -1.01, "P3": -1.03, "P4": -0.76}, "mean_basin_volumes_Å3": {"Hf": 12.9, "Pd": 16.3, "P": 16.5}}, "structure": {"cell": {"a": 3.772, "b": 26.535, "c": 6.517}, "sites": [["Hf", "2a", 0, 0, 0], ["Hf", "4d", 0, 0.0882, 0.3804], ["Hf", "4e", 0.5, 0.2295, 0.7689], ["Pd", "2b", 0.5, 0, 0.3559], ["Pd", "4d", 0, 0.1413, 0.8179], ["Pd", "4d", 0, 0.1963, 0.4382], ["Pd", "4e", 0.5, 0.059, 0.7313], ["Pd", "4e", 0.5, 0.1562, 0.1595], ["P", "2a", 0, 0, 0.6035], ["P", "4d", 0, 0.2155, 0.0566], ["P", "4e", 0.5, 0.0673, 0.0963], ["P", "4e", 0.5, 0.1439, 0.5747]], "relaxed_in": "r²SCAN", "starting_structure": "a measured one from the Crystallography Open Database"}, "ground_state": {"method": "r²SCAN", "program": "our DFT code", "energy_above_hull_meV_per_atom": 7, "magnetic_order": "none"}, "run_times": {"this_property": ["Our DFT code, r²SCAN single point with Bader charges (21 atoms, 280 k-points): 63 s on 16 vCPUs (AMD EPYC)."]}}